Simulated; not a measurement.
{"material": "amorphous Al₆₁Hf₃₀Zr₉ oxide", "family": "amorphous high-κ oxides", "design": {"base": "Al", "second": "Zr", "second_percent": 9, "third": "Hf", "third_percent": 30, "fourth": null, "fourth_percent": 0, "nitrogen": 0}, "nominal_atomic_percent": {"Al": 22.63, "Hf": 11.13, "O": 62.89, "Zr": 3.34}, "method": "One cell of this glass, which learned potentials quenched from the melt and DFT then relaxed. One cell's values scatter about the glass's. Springs kept the hot anions from pairing. So fast a quench leaves more disorder than a real glass has, and the composition may really crystallise or unmix. VASP then calculated the cells in r²SCAN+rVV10 at one k-point, without spin. A cell counts as relaxed if no force is over 0.15 eV/Å. A learned potential proposes how the ions follow a strain or a field, and directions in which it slides are pinned. That can leave one cell's modulus a fifth too high. The moduli are Voigt's averages, an upper bound. Neighbours are counted within 1.32 times the cation's usual distance to its three nearest anions, and their means are over the cations. The mean bond length averages each kind of bond's median. The formation energy is from the elements' crystals and molecules, whose runs had their own cutoff and k-meshes, with no correction. The electrons' responses are plain r²SCAN's. The spectrum is of independent electrons on a finer mesh, with the empty bands raised by HSE06's shift. Tauc's line is fitted where α is 30,000 to 200,000 per cm, and no gap is given where it ends well below the cells' lowest transitions. The index is at 633 nm, from ε∞ in a finite field, with that spectrum's dispersion.", "check_against_measurements": {"summary": "Against measurements on dense films and bulk glasses of oxides and oxynitrides, this method's mean error, and its root-mean-square error in a change, were: density 1% low and 5% (45 cases); Young's modulus 18% low and 21% (29 cases); index 1% high and 3% (34 cases); dielectric constant κ 3% low and 37% (76 cases); Tauc gap 13% low and 23% (31 cases, and 1 with no value). Over amorphous materials of all sorts, they were 1% high and 2% for 50 bond lengths, and 1% high and 13% for 53 coordination numbers. No formation energy or thermal conductivity was compared.", "properties": {"density": {"bar": "met", "least_change_taken_as_resolved": "12%"}, "Young's modulus": {"bar": "missed, with an error in a change of 21% (23% among films), against a bar of 11% and 64% for predicting no change", "least_change_taken_as_resolved": "26%"}, "refractive index": {"bar": "missed, with an error in a change of 4.1% among films, against a bar of 3.5% and 19% for predicting no change", "least_change_taken_as_resolved": "7%"}, "dielectric constant κ": {"bar": "missed, with an error in a change of 37% (45% among films), against a bar of 15% and 90% for predicting no change", "least_change_taken_as_resolved": "57%"}, "Tauc gap": {"bar": "missed, with an error in a change of 23%, against a bar of 9% and 39% for predicting no change", "least_change_taken_as_resolved": "26%"}, "mean bond length": {"bar": "missed, with an error in a change of 2.7% among films, against a bar of 2% and 22% for predicting no change", "least_change_taken_as_resolved": "4%"}, "mean coordination number": {"bar": "missed, with an error in a change of 13% (15% among films), against a bar of 10% and 69% for predicting no change", "least_change_taken_as_resolved": "17%"}}}, "atoms_in_the_cell": {"Al": 22, "Hf": 11, "O": 61, "Zr": 3}, "density_g_per_cm3": 5.43, "youngs_modulus_gpa": 139.808, "mean_coordination": 5.167, "mean_bond_length_angstrom": 1.948, "formation_energy_ev_per_atom": -3.436, "static_dielectric_constant": 11.979, "refractive_index": 1.836, "tauc_gap_ev": 5.753, "bulk_modulus_gpa": 132.312, "shear_modulus_gpa": 52.802, "electronic_dielectric_constant": 3.3, "hse06_gap_between_levels_at_gamma_ev": 5.538, "failures": [], "structure_from_the_learned_potential": {"cubic_cell_side_angstrom": 10.531, "positions_angstrom": {"Al": [[8.945, 1.601, 5.075], [8.563, 8.943, 5.635], [7.205, 1.519, 7.903], [3.824, 0.835, 10.485], [3.752, 4.416, 1.742], [8.419, 6.1, 4.851], [5.572, 2.248, 2.233], [6.533, 7.763, 2.903], [7.488, 0.085, 2.824], [3.931, 3.189, 4.849], [9.781, 7.772, 2.971], [6.135, 0.567, 5.04], [5.984, 6.087, 0.291], [7.705, 4.147, 8.936], [1.315, 2.536, 0.705], [4.358, 8.585, 4.427], [4.091, 8.425, 1.102], [9.558, 4.615, 7.016], [7.282, 4.885, 2.837], [10.195, 10.011, 8.03], [9.711, 2.147, 9.34], [1.765, 6.721, 1.683]], "Hf": [[0.36, 4.427, 3.763], [3.966, 0.8, 6.933], [8.491, 9.866, 0.188], [8.903, 2.616, 1.689], [4.448, 3.368, 9.555], [8.079, 7.121, 8.167], [0.95, 2.097, 6.544], [2.518, 8.095, 6.987], [1.057, 5.147, 9.18], [1.021, 9.82, 4.831], [2.761, 4.911, 6.637]], "O": [[3.196, 5.953, 2.214], [4.658, 4.459, 5.841], [0.853, 9.113, 7.003], [6.929, 3.322, 2.153], [10.089, 0.46, 5.769], [2.222, 4.217, 4.649], [4.936, 1.839, 5.482], [0.527, 3.145, 2.204], [4.319, 3.283, 3.06], [7.424, 8.585, 9.622], [4.765, 8.585, 2.689], [9.805, 8.872, 1.611], [8.544, 3.29, 10.342], [5.957, 0.89, 3.265], [8.443, 0.778, 9.004], [9.739, 5.811, 8.41], [7.473, 1.473, 6.083], [0.509, 6.501, 2.939], [2.311, 8.399, 1.224], [8.694, 1.349, 3.384], [7.287, 9.077, 1.94], [3.688, 1.572, 8.88], [2.216, 0.566, 5.887], [0.804, 4.069, 7.187], [5.033, 4.639, 0.471], [0.568, 3.288, 9.79], [4.93, 7.422, 10.432], [8.253, 7.048, 3.378], [6.04, 7.404, 7.747], [1.699, 6.44, 7.65], [2.933, 2.74, 6.557], [9.883, 5.397, 5.401], [3.179, 4.591, 8.613], [3.861, 6.677, 6.371], [9.955, 8.574, 4.553], [4.847, 9.905, 5.502], [2.239, 0.95, 0.625], [3.654, 9.371, 7.969], [9.014, 4.461, 2.835], [1.071, 6.189, 0.215], [0.346, 1.171, 8.194], [5.704, 7.402, 4.532], [7.722, 0.888, 1.187], [6.295, 3.014, 8.625], [10.19, 2.891, 5.106], [5.882, 0.265, 7.95], [2.621, 8.488, 4.926], [2.793, 3.53, 0.572], [4.505, 9.809, 0.068], [7.923, 7.295, 6.013], [7.466, 9.861, 4.588], [1.112, 10.373, 2.98], [7.027, 5.067, 4.577], [8.814, 9.041, 7.395], [10.229, 1.286, 0.566], [4.947, 1.964, 0.625], [7.622, 5.187, 7.25], [8.925, 3.126, 7.879], [6.432, 6.207, 1.978], [7.259, 5.746, 9.687], [10.336, 9.492, 9.751]], "Zr": [[0.938, 9.963, 1.033], [5.481, 8.969, 8.906], [5.853, 6.074, 6.071]]}}, "structure_relaxed_by_dft": {"cubic_cell_side_angstrom": 10.52, "positions_angstrom": {"Al": [[8.927, 1.609, 5.067], [8.551, 8.938, 5.634], [7.194, 1.52, 7.883], [3.829, 0.835, 10.488], [3.741, 4.397, 1.748], [8.419, 6.104, 4.854], [5.582, 2.248, 2.235], [6.53, 7.762, 2.899], [7.482, 0.087, 2.818], [3.925, 3.176, 4.843], [9.771, 7.771, 2.971], [6.117, 0.557, 5.043], [5.974, 6.077, 0.288], [7.704, 4.144, 8.919], [1.312, 2.524, 0.698], [4.347, 8.56, 4.426], [4.094, 8.424, 1.096], [9.552, 4.617, 7.008], [7.287, 4.895, 2.834], [10.193, 9.999, 8.016], [9.699, 2.144, 9.329], [1.768, 6.713, 1.697]], "Hf": [[0.364, 4.423, 3.755], [3.94, 0.805, 6.938], [8.475, 9.858, 0.185], [8.898, 2.619, 1.687], [4.449, 3.362, 9.545], [8.078, 7.115, 8.165], [0.941, 2.11, 6.538], [2.511, 8.08, 6.96], [1.068, 5.142, 9.18], [1.016, 9.821, 4.822], [2.762, 4.902, 6.637]], "O": [[3.18, 5.924, 2.246], [4.657, 4.437, 5.848], [0.858, 9.12, 6.984], [6.932, 3.331, 2.157], [10.069, 0.471, 5.768], [2.222, 4.154, 4.657], [4.913, 1.825, 5.478], [0.526, 3.133, 2.198], [4.32, 3.27, 3.059], [7.413, 8.57, 9.607], [4.761, 8.58, 2.686], [9.794, 8.866, 1.61], [8.533, 3.291, 10.324], [5.96, 0.896, 3.271], [8.423, 0.781, 8.998], [9.731, 5.808, 8.412], [7.453, 1.474, 6.067], [0.509, 6.5, 2.95], [2.318, 8.379, 1.218], [8.697, 1.344, 3.375], [7.277, 9.071, 1.929], [3.69, 1.565, 8.887], [2.204, 0.596, 5.848], [0.804, 4.077, 7.18], [5.022, 4.631, 0.479], [0.572, 3.277, 9.769], [4.914, 7.407, 10.416], [8.246, 7.039, 3.374], [6.028, 7.377, 7.74], [1.699, 6.433, 7.643], [2.931, 2.734, 6.613], [9.885, 5.402, 5.396], [3.172, 4.591, 8.615], [3.856, 6.677, 6.326], [9.94, 8.568, 4.554], [4.834, 9.879, 5.503], [2.24, 0.947, 0.626], [3.637, 9.361, 7.958], [9.016, 4.461, 2.831], [1.057, 6.176, 0.238], [0.346, 1.167, 8.186], [5.705, 7.394, 4.521], [7.711, 0.899, 1.186], [6.288, 3.012, 8.604], [10.166, 2.901, 5.096], [5.875, 0.266, 7.926], [2.601, 8.483, 4.901], [2.786, 3.522, 0.569], [4.512, 9.8, 0.065], [7.916, 7.292, 6.016], [7.455, 9.846, 4.579], [1.104, 10.358, 2.963], [7.029, 5.066, 4.573], [8.807, 9.042, 7.387], [10.217, 1.287, 0.551], [4.95, 1.968, 0.631], [7.632, 5.177, 7.241], [8.922, 3.116, 7.863], [6.431, 6.209, 1.971], [7.245, 5.737, 9.671], [10.319, 9.475, 9.736]], "Zr": [[0.941, 9.944, 1.014], [5.47, 8.955, 8.882], [5.844, 6.062, 6.057]]}}, "run_times": ["melt and quench on the learned potential PET-MAD-S 1.6 (with VASP's single points, to correct its pressure), 6 runs (97 to 102 atoms): 7,109 to 8,109 s each on 4 vCPUs (AMD EPYC).", "r²SCAN+rVV10 relaxation in VASP, 6 runs (97 to 102 atoms): 362 to 947 s each on 16 vCPUs (AMD EPYC, Intel Xeon).", "r²SCAN response to a field in VASP, 4 runs (97 to 102 atoms): 621 to 2,028 s each on 16 vCPUs (AMD EPYC, Intel Xeon).", "r²SCAN+rVV10 force constants in VASP, 4 runs (97 to 102 atoms): 512 to 631 s each on 16 vCPUs (AMD EPYC, Intel Xeon).", "r²SCAN+rVV10 elastic constants in VASP, 6 runs (97 to 102 atoms): 672 to 2,283 s each on 16 vCPUs (AMD EPYC, Intel Xeon).", "HSE06 levels in VASP, 4 runs (97 to 102 atoms): 154 to 239 s each on 16 vCPUs (AMD EPYC, Intel Xeon).", "r²SCAN optical spectrum in VASP, 4 runs (97 to 102 atoms): 417 to 863 s each on 16 vCPUs (AMD EPYC)."]}